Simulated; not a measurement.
{"material": "amorphous Al₅₃B₄₇ oxide", "family": "silicate glasses and oxynitrides", "design": {"base": "Al", "second": "B", "second_percent": 47, "third": null, "third_percent": 0, "fourth": null, "fourth_percent": 0, "nitrogen": 0}, "nominal_atomic_percent": {"Al": 21.2, "B": 18.8, "O": 60.0}, "method": "One cell of this glass, which learned potentials quenched from the melt and DFT then relaxed. One cell's values scatter about the glass's. Springs kept the hot anions from pairing. So fast a quench leaves more disorder than a real glass has, and the composition may really crystallise or unmix. VASP then calculated the cells in r²SCAN+rVV10 at one k-point, without spin. A cell counts as relaxed if no force is over 0.15 eV/Å. A learned potential proposes how the ions follow a strain or a field, and directions in which it slides are pinned. That can leave one cell's modulus a fifth too high. The moduli are Voigt's averages, an upper bound. Neighbours are counted within 1.32 times the cation's usual distance to its three nearest anions, and their means are over the cations. The mean bond length averages each kind of bond's median. The formation energy is from the elements' crystals and molecules, whose runs had their own cutoff and k-meshes, with no correction. The electrons' responses are plain r²SCAN's. The spectrum is of independent electrons on a finer mesh, with the empty bands raised by HSE06's shift. Tauc's line is fitted where α is 30,000 to 200,000 per cm, and no gap is given where it ends well below the cells' lowest transitions. The index is at 633 nm, from ε∞ in a finite field, with that spectrum's dispersion.", "check_against_measurements": {"summary": "Against measurements on dense films and bulk glasses of oxides and oxynitrides, this method's mean error, and its root-mean-square error in a change, were: density 1% low and 5% (45 cases); Young's modulus 18% low and 21% (29 cases); index 1% high and 3% (34 cases); dielectric constant κ 3% low and 37% (76 cases); Tauc gap 13% low and 23% (31 cases, and 1 with no value). Over amorphous materials of all sorts, they were 1% high and 2% for 50 bond lengths, and 1% high and 13% for 53 coordination numbers. No formation energy or thermal conductivity was compared.", "properties": {"density": {"bar": "met", "least_change_taken_as_resolved": "12%"}, "Young's modulus": {"bar": "missed, with an error in a change of 21% (23% among films), against a bar of 11% and 64% for predicting no change", "least_change_taken_as_resolved": "26%"}, "refractive index": {"bar": "missed, with an error in a change of 4.1% among films, against a bar of 3.5% and 19% for predicting no change", "least_change_taken_as_resolved": "7%"}, "dielectric constant κ": {"bar": "missed, with an error in a change of 37% (45% among films), against a bar of 15% and 90% for predicting no change", "least_change_taken_as_resolved": "57%"}, "Tauc gap": {"bar": "missed, with an error in a change of 23%, against a bar of 9% and 39% for predicting no change", "least_change_taken_as_resolved": "26%"}, "mean bond length": {"bar": "missed, with an error in a change of 2.7% among films, against a bar of 2% and 22% for predicting no change", "least_change_taken_as_resolved": "4%"}, "mean coordination number": {"bar": "missed, with an error in a change of 13% (15% among films), against a bar of 10% and 69% for predicting no change", "least_change_taken_as_resolved": "17%"}}}, "atoms_in_the_cell": {"Al": 21, "B": 19, "O": 60}, "density_g_per_cm3": 2.514, "youngs_modulus_gpa": 86.887, "mean_coordination": 3.825, "mean_bond_length_angstrom": 1.64, "formation_energy_ev_per_atom": -2.876, "static_dielectric_constant": 5.71, "refractive_index": 1.574, "tauc_gap_ev": 6.607, "bulk_modulus_gpa": 70.364, "shear_modulus_gpa": 33.568, "electronic_dielectric_constant": 2.446, "hse06_gap_between_levels_at_gamma_ev": 5.721, "failures": [], "structure_from_the_learned_potential": {"cubic_cell_side_angstrom": 10.466, "positions_angstrom": {"Al": [[6.948, 3.708, 4.099], [1.258, 4.753, 4.853], [3.231, 2.705, 6.64], [8.829, 2.205, 9.477], [6.668, 3.247, 7.25], [9.486, 8.133, 8.881], [7.82, 4.211, 1.238], [1.784, 1.871, 9.514], [4.628, 5.742, 2.937], [2.123, 4.139, 1.651], [9.998, 4.35, 2.854], [4.169, 2.623, 3.101], [3.395, 10.065, 6.252], [0.108, 10.443, 5.536], [1.837, 8.778, 7.871], [6.372, 6.145, 5.404], [8.996, 5.112, 6.065], [4.309, 9.892, 9.448], [5.579, 0.965, 5.108], [8.475, 10.106, 0.839], [6.192, 1.445, 0.587]], "B": [[9.939, 5.4, 8.878], [5.839, 9.81, 2.495], [6.016, 4.369, 10.019], [4.15, 7.791, 4.73], [7.151, 6.796, 0.2], [8.382, 7.91, 6.352], [4.487, 4.87, 7.004], [8.812, 6.884, 2.017], [0.754, 9.953, 10.13], [3.873, 1.846, 0.55], [4.581, 8.046, 1.238], [2.244, 6.073, 7.043], [8.175, 1.367, 6.753], [6.867, 8.826, 9.426], [3.886, 5.598, 0.361], [10.358, 3.682, 10.439], [9.393, 8.943, 3.312], [1.799, 2.125, 4.403], [6.117, 8.902, 5.874]], "O": [[3.812, 6.634, 4.144], [3.14, 4.965, 7.205], [8.697, 9.787, 2.538], [2.748, 2.596, 0.445], [3.436, 9.553, 7.986], [7.402, 8.861, 6.289], [1.923, 0.177, 9.99], [6.011, 9.738, 9.025], [0.599, 8.904, 9.159], [4.675, 4.853, 10.039], [5.804, 10.452, 3.663], [6.927, 1.647, 6.134], [8.888, 3.677, 10.438], [5.199, 8.566, 2.35], [9.184, 0.616, 6.43], [9.432, 8.075, 7.143], [2.462, 2.153, 8.01], [6.517, 7.51, 9.7], [5.355, 9.948, 6.18], [8.223, 9.138, 9.646], [0.395, 4.709, 9.627], [9.381, 6.523, 9.42], [4.025, 8.701, 0.238], [2.254, 7.104, 7.873], [5.343, 5.854, 6.761], [6.531, 4.004, 8.797], [5.605, 7.82, 5.132], [2.598, 5.453, 0.582], [4.633, 1.724, 1.68], [0.107, 2.319, 9.703], [7.891, 1.175, 0.03], [6.9, 5.463, 0.332], [9.496, 7.573, 2.933], [6.34, 3.289, 0.633], [7.866, 7.451, 1.185], [2.14, 3.259, 5.289], [8.09, 6.667, 5.734], [4.565, 6.594, 1.315], [5.584, 2.592, 4.138], [6.171, 5.337, 3.793], [2.548, 2.051, 3.283], [4.565, 1.176, 9.997], [10.217, 10.206, 0.476], [0.771, 1.37, 4.716], [9.577, 4.943, 7.638], [9.932, 4.524, 4.713], [6.465, 10.3, 1.357], [7.398, 4.232, 5.802], [3.846, 1.265, 5.723], [9.958, 9.223, 4.492], [0.382, 3.609, 1.333], [1.392, 5.982, 6.005], [1.49, 9.87, 6.514], [3.362, 8.776, 5.054], [9.005, 5.528, 1.933], [1.295, 4.81, 3.127], [8.183, 2.258, 7.847], [4.866, 3.517, 6.829], [3.844, 4.241, 2.54], [8.189, 3.474, 2.869]]}}, "structure_relaxed_by_dft": {"cubic_cell_side_angstrom": 10.459, "positions_angstrom": {"Al": [[6.95, 3.695, 4.096], [1.255, 4.753, 4.849], [3.228, 2.716, 6.629], [8.828, 2.205, 9.464], [6.669, 3.251, 7.237], [9.488, 8.136, 8.882], [7.81, 4.197, 1.232], [1.792, 1.878, 9.505], [4.633, 5.728, 2.929], [2.125, 4.136, 1.648], [9.989, 4.337, 2.851], [4.159, 2.614, 3.106], [3.39, 10.061, 6.246], [0.105, 10.426, 5.543], [1.834, 8.77, 7.87], [6.377, 6.151, 5.39], [8.993, 5.115, 6.061], [4.308, 9.886, 9.436], [5.573, 0.97, 5.11], [8.459, 10.111, 0.848], [6.187, 1.443, 0.585]], "B": [[9.928, 5.404, 8.878], [5.847, 9.806, 2.507], [6.008, 4.37, 10.002], [4.145, 7.786, 4.72], [7.146, 6.785, 0.18], [8.389, 7.916, 6.344], [4.493, 4.871, 6.998], [8.79, 6.874, 2.017], [0.754, 9.959, 10.138], [3.871, 1.846, 0.552], [4.578, 8.044, 1.245], [2.237, 6.067, 7.05], [8.173, 1.359, 6.749], [6.867, 8.823, 9.4], [3.879, 5.602, 0.353], [10.356, 3.683, 10.424], [9.372, 8.93, 3.329], [1.786, 2.112, 4.397], [6.11, 8.902, 5.874]], "O": [[3.816, 6.622, 4.132], [3.145, 4.96, 7.205], [8.698, 9.786, 2.545], [2.751, 2.61, 0.441], [3.429, 9.548, 7.98], [7.397, 8.86, 6.293], [1.928, 0.19, 10.005], [6.005, 9.732, 9.003], [0.6, 8.917, 9.154], [4.663, 4.851, 10.023], [5.823, 10.447, 3.676], [6.931, 1.647, 6.117], [8.883, 3.679, 10.419], [5.192, 8.568, 2.361], [9.187, 0.604, 6.445], [9.435, 8.069, 7.146], [2.482, 2.151, 8.008], [6.526, 7.496, 9.657], [5.344, 9.947, 6.186], [8.221, 9.137, 9.643], [0.406, 4.711, 9.613], [9.372, 6.528, 9.43], [4.034, 8.703, 0.238], [2.242, 7.095, 7.89], [5.351, 5.855, 6.748], [6.52, 4.0, 8.78], [5.602, 7.817, 5.125], [2.593, 5.458, 0.591], [4.626, 1.712, 1.688], [0.112, 2.316, 9.677], [7.883, 1.181, 0.025], [6.895, 5.452, 0.319], [9.469, 7.558, 2.945], [6.329, 3.28, 0.632], [7.843, 7.443, 1.181], [2.128, 3.254, 5.287], [8.09, 6.667, 5.725], [4.568, 6.591, 1.312], [5.577, 2.596, 4.137], [6.18, 5.331, 3.78], [2.535, 2.047, 3.275], [4.568, 1.173, 9.989], [10.202, 10.204, 0.486], [0.76, 1.356, 4.717], [9.552, 4.946, 7.64], [9.921, 4.52, 4.707], [6.477, 10.293, 1.362], [7.394, 4.236, 5.794], [3.833, 1.27, 5.707], [9.919, 9.196, 4.525], [0.383, 3.604, 1.326], [1.386, 5.977, 6.008], [1.488, 9.858, 6.512], [3.357, 8.776, 5.044], [8.99, 5.517, 1.93], [1.296, 4.794, 3.124], [8.174, 2.258, 7.84], [4.87, 3.512, 6.813], [3.847, 4.23, 2.532], [8.188, 3.459, 2.863]]}}, "run_times": ["melt and quench on the learned potential PET-MAD-S 1.6 (with VASP's single points, to correct its pressure), 5 runs (100 atoms): 6,169 to 6,778 s each on 4 vCPUs (AMD EPYC).", "r²SCAN+rVV10 relaxation in VASP, 6 runs (100 atoms): 198 to 457 s each on 16 vCPUs (AMD EPYC, Intel Xeon).", "r²SCAN response to a field in VASP, 4 runs (100 atoms): 452 to 1,202 s each on 16 vCPUs (AMD EPYC, Intel Xeon).", "r²SCAN+rVV10 force constants in VASP, 4 runs (100 atoms): 492 to 519 s each on 16 vCPUs (AMD EPYC).", "r²SCAN+rVV10 elastic constants in VASP, 6 runs (100 atoms): 576 to 943 s each on 16 vCPUs (AMD EPYC, Intel Xeon).", "HSE06 levels in VASP, 4 runs (100 atoms): 79 to 107 s each on 16 vCPUs (AMD EPYC, Intel Xeon).", "r²SCAN optical spectrum in VASP, 4 runs (100 atoms): 227 to 477 s each on 16 vCPUs (AMD EPYC, Intel Xeon).", "melt and quench on the learned potential PET-MAD-S 1.6 (100 atoms): 5,126 s on 4 vCPUs (Intel Xeon)."]}